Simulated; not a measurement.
{"formula": "Mg3CoPt12", "space_group": "P4/mmm", "property": "relaxed structure and formation energy", "method": {"name": "r²SCAN", "program": "our DFT code", "known_error": "On magnetic metals in our tests, it missed measured formation enthalpies by 0.08 eV per atom and volumes by 2% on average. Its competing phases and elements may have used any of our builds. Put on one zero, their energies agreed within 0.13 meV per atom in nine of ten, but about one magnetic run in fifty ended in another state."}, "notes": ["A learned potential took the relaxation's first steps, and DFT finished it. No distortion of lower symmetry was looked for, except any that an order of spins or orbitals brings, so the crystal may be unstable against one.", "The values with spin–orbit coupling rest on a further run, with no atom moved and the spins started along c. All the others leave it out. In our tests on six compounds, our DFT code and VASP differed by 0.01 eV per atom on average in the coupling's effect on the formation energy.", "The hull is built from a list of measured and predicted phases of these elements, in the same method. Most of those were relaxed by a learned potential and then loosely by DFT, which in a few left the potential's cell as it was.", "In our tests the cohesive energies of 22 transition metals missed by 0.4 eV per atom on average, and a compound carries its elements' errors in proportion.", "The states at the Fermi level are averaged over about 0.1 eV.", "A label such as Mg1 counts that element's sites, in the structure's order.", "The formation energy is relative to hcp Mg, ferromagnetic fcc Co (lower in r²SCAN than its usual form) and fcc Pt.", "Our list of phases has no other structure of this formula, so none was compared.", "r²SCAN puts the magnetic metals Cr, Fe and Co too low in energy beside many of their compounds, so one that has been made can seem unstable, most of all where that element is among its competing phases. In our tests, the formation energies of CoSb, Co₂P, Zr₂Co, HfCo₂, FeGe, FeSi and Cr₃Si lay about 0.1 to 0.2 eV per atom above measured ones, but those of Pt's alloys with Cr or Fe (CrPt₃, FePt, FePt₃ and Fe₃Pt) lay about as far below.", "r²SCAN can give a metal moments that are too large, or that the real one lacks, and can choose the wrong order."], "structure": {"cell": {"a": 3.908, "c": 15.688}, "sites": [["Mg", "1a", 0, 0, 0], ["Mg", "2g", 0, 0, 0.2513], ["Co", "1b", 0, 0, 0.5], ["Pt", "1c", 0.5, 0.5, 0], ["Pt", "1d", 0.5, 0.5, 0.5], ["Pt", "2h", 0.5, 0.5, 0.2522], ["Pt", "4i", 0, 0.5, 0.1259], ["Pt", "4i", 0, 0.5, 0.3788]], "relaxed_in": "r²SCAN", "before_relaxation": {"source": "a calculated one from the Alexandria database", "space_group": "P4/mmm", "cell": {"a": 3.938, "c": 15.797}, "sites": [["Mg", "1a", 0, 0, 0], ["Mg", "2g", 0, 0, 0.2515], ["Co", "1b", 0, 0, 0.5], ["Pt", "1c", 0.5, 0.5, 0], ["Pt", "1d", 0.5, 0.5, 0.5], ["Pt", "2h", 0.5, 0.5, 0.2526], ["Pt", "4i", 0, 0.5, 0.126], ["Pt", "4i", 0, 0.5, 0.3795]]}}, "values": {"formation_energy_eV_per_atom": -0.503, "energy_above_hull_meV_per_atom": 0, "cohesive_energy_eV_per_atom": 5.38, "band_gap_eV": 0.0, "states_at_fermi_level_per_eV_per_atom": 0.79, "unenhanced_sommerfeld_coefficient_mJ_per_K2_per_mol_of_atoms": 1.86, "density_g_per_cm3": 17.14, "volume_Å3_per_atom": 14.98, "magnetic_order": "antiferromagnetic", "kind_of_order_is_decided_in_this_method": true, "net_moment_μB_per_formula_unit": 0.0, "formation_energy_with_spin_orbit_eV_per_atom": -0.477, "band_gap_with_spin_orbit_eV": 0.0, "states_at_fermi_level_with_spin_orbit_per_eV_per_atom": 0.85, "dimensions_of_bonding": 3, "is_polar": false, "nearest_neighbours_Å": {"Co–Pt": 2.73, "Pt–Pt": 2.73, "Mg–Pt": 2.76}, "neighbours": {"Mg1 and Mg2": "12 Pt at 2.76 to 2.80 Å [cuboctahedron]", "Co": "12 Pt (8 at 2.73 and 4 at 2.76 Å) [cuboctahedron]", "Pt1, Pt3 and Pt4": "4 Mg at 2.76 to 2.78 Å and 8 Pt at 2.76 to 2.79 Å [cuboctahedron]", "Pt2": "8 Pt at 2.73 Å and 4 Co at 2.76 Å [cuboctahedron]", "Pt5": "2 Co at 2.73 Å, 8 Pt (2 at 2.73, 4 at 2.76 and 2 at 2.79 Å) and 2 Mg at 2.80 Å [cuboctahedron]"}, "shortest_distances_of_other_pairs_Å": {"Mg–Co": 3.9, "Mg–Mg": 3.91, "Co–Co": 3.91}, "lowest_mixture_of_other_formulas": [{"formula": "Mg2CoPt9", "space_group": "P4/mmm", "share_of_atoms": 0.75, "formation_energy_eV_per_atom": -0.463, "structure_is_from": "Alexandria"}, {"formula": "MgPt3", "space_group": "Pm-3m", "share_of_atoms": 0.25, "formation_energy_eV_per_atom": -0.625, "structure_is_from": "the Materials Project"}], "energy_above_that_mixture_meV_per_atom": 0}, "notes_on_the_results": {"notes": ["The relaxed crystal is itself among the listed phases, one from Alexandria."]}, "run_times": {"relaxation_and_ground_state": ["The learned potential PET-OMat, first guess at the structure, which DFT may not use (16 atoms): 9 s on 4 vCPUs (AMD EPYC).", "Our DFT code, r²SCAN single point, 4 runs (16 atoms): from 13 s (32 k-points, spin-polarised) to 59 s (200 k-points, spin-polarised, light settings) on 4 vCPUs, summing to 2.5 min.", "Our DFT code, r²SCAN single point, 10 runs (spin-polarised): from 15 s (16 atoms, 256 k-points, light settings) to 5.6 min (32 atoms, 576 k-points) on 16 vCPUs, summing to 12 min.", "Our DFT code, r²SCAN relaxation, 3 runs (spin-polarised, 4 steps): from 29 s (16 atoms, 196 k-points) to 3.3 min (32 atoms, 576 k-points) on 16 vCPUs, summing to 5.8 min.", "Our DFT code, r²SCAN single point with band energies (32 atoms, 576 k-points, bands at 65 k-points, spin-polarised): 5.6 min on 16 vCPUs (Intel Xeon).", "Our DFT code, r²SCAN single point with density of states (32 atoms, 49 k-points, 392-point k-mesh for the density of states, spin-polarised): 37 s on 16 vCPUs (AMD EPYC).", "Our DFT code, r²SCAN+SOC single point with density of states (32 atoms, 49 k-points, 392-point k-mesh for the density of states): 6.5 min on 16 vCPUs (Intel Xeon).", "Together these used 8.3 vCPU-hours."]}}